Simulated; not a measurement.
{"series": "Guests making the same hops into vacancies of amorphous W₅₀Si₂₀N₃₀, in which only the guest changes", "guest": "Na", "host": "amorphous W₅₀Si₂₀N₃₀", "what": "One Na atom on a site of W, hopping into a vacancy of that site's element beside it. A real glass needn't diffuse by vacancies, which can close up, above all when it's warm.", "method": "Plane-wave PAW DFT in our DFT code, in neutral cells at the host's own lattice, with a Gaussian smearing of 0.1 eV and no vibrational terms. r²SCAN relaxed the atoms to about 0.025 eV/Å, and ran climbing-image elastic bands to 0.06, at the one k-point (¼, ¼, ¼) and without the program's default test that a top has only one unstable direction. Its energies are single points with a search for lower electronic states, on a shifted 2×2×2 mesh, with a smooth cutoff centred on 510 eV, and are extrapolated to no smearing. PBEsol and RPBE have the same structures, scaled to the host's volume in that functional, with no relaxation or search of their own, so a very low barrier can come out negative. They start from r²SCAN's state, or for a foreign guest from V to Ni afresh, with a moment on it.", "search": "The learned potential PET-MAD-S 1.6 tried 24 random vacancies, each with up to three of its nearest like atoms. 24 stayed open at both ends of a hop with a barrier, and each took its easiest such hop. r²SCAN ran 12 of them for the host's own atom, and these are among those that it confirmed. So they aren't a fair sample of all its sites, and probably favour that atom over a guest. A guest starts from that atom's band. The potential also relaxed three bowed paths for it, and r²SCAN ran the lowest that went another way, if that was about as low. Other neighbours' hops, and the vacancy's way back round the guest, weren't tried.", "definitions": "The substitution energy is that of exchanging a host atom for the guest, with both elements as reservoirs. It and the binding count from any lower state to which the host relaxed once its atom was put back (host_settled_by_eV). A vacancy's formation energy is against its own element too. The binding is positive where the guest makes the vacancy cheaper to form. The barrier is the path's top over its start. The activation over the host's own atom is the guest's barrier, less that atom's on the same hop and less the binding. An element's reference is its crystal, relaxed in each functional: body-centred cubic Na; body-centred cubic W. A rate is (kT/h) exp(−barrier/kT), with that prefactor assumed, for a guest that is already at the start. It ignores the hop back, and so is no rate of diffusion. Neighbours lie within 0.45 Å of the sum of the two covalent radii. Charges and volumes are Bader's, and are null where the program warned of unstable basins at or beside the guest, and for Be, whose charges proved erratic. Moments are Hirshfeld's, and in a host that is otherwise no magnet a small one on the cell alone may be an artefact. atoms_near lists those within 3.6 Å of the guest, by their x, y and z from it in Å. band is at the one k-point, and gives each image's distance of the guest from its start in Å, and its energy in eV. Of the other bands, an unfinished one was usually stopped as too high, so its top is no saddle, and one to no well ends under 0.05 eV below its top. band's_warnings are the program's own codes. estimated_change_at_a_relaxed_volume_eV comes from the pressures and the bulk modulus, and isn't included in any value.", "lab_check": "This sort of host hasn't been checked. In metallic glasses, changes between guests in the main method's mean activation over the host's own atom missed those in measured activation energies of diffusion by 105% of their size.", "known_errors": "Sites differ, and one guest's barriers in one host scatter by a median 60% of their mean. A missed path leaves a barrier too high. Twice as many bowed paths from another seed moved 48 barriers by a mean of 0.000 eV (0.0% of their mean size). Going from the one k-point to the mesh moved 1309 barriers of voids and vacancies by a mean of 0.05 eV (5% of their mean size), and a 3×3×3 mesh then moved 16 voids' barriers by a mean of 0.02 eV (1% of their mean size). VASP's r²SCAN, on the same structures, differed from 23 barriers by a mean of 0.005 eV (0.5% of their mean size). The test of a top's order left 13 voids' barriers unchanged, 12 of them in metallic glasses. Three more, in trial cells of nitrides, gave no comparison, as the repeat found a lower start. No larger cell was tried.", "note": "These cells have only 0.4 to 0.9 N beside each Si, against 2.2 to 3.2 in our W–Si–N glasses with more N. So fast a quench may leave too few Si–N bonds, and the effect on these values is untested.", "the_host": {"cells": "3 periodic cells with no surface, chosen from four or five for a low energy and no strong Bragg peak, though so small a cell can be partly ordered or demixed. Learned potentials quenched them from the melt (NEP89, under 1 GPa, at about 8 and 30 K/ps; PET-MAD-S 1.6 at about 200 K/ps), with springs to keep hot anions from pairing. The learned PET-MAD-S 1.6 annealed each briefly and kept whichever of 340 or more local disturbances, swaps of unlike atoms among them, lowered it, and r²SCAN relaxed it to about zero stress. Such a glass can still settle further, and a deposited film can be more porous, less pure or crystalline.", "atoms_in_a_cell": {"N": 33, "Si": 22, "W": 55}, "in_r²SCAN_without_spin": {"density_g_cm3": 13.04, "one_cell's_rough_bulk_modulus_GPa": 250, "states_at_the_Fermi_level_per_eV_and_atom": 0.35, "mean_Bader_charges_e": {"N": -1.6, "Si": 0.22, "W": 0.87}}}, "over_the_hops": {"on_W_sites": {"substitution_energy_eV": {"count": 4, "mean": {"r²SCAN": 1.39, "PBEsol": 1.74, "RPBE": 1.5}, "r²SCAN's_range": [0.65, 3.01], "r²SCAN's_standard_error": 0.55, "methods'_agreement_beyond_0.05_eV": {"on_each_member's_sign": {"agree": 4, "disagree": 0}, "on_each_pair's_order": {"agree": 6, "disagree": 0}}}, "binding_to_the_vacancy_eV": {"count": 2, "mean": {"r²SCAN": 0.51, "PBEsol": 0.44, "RPBE": 0.52}, "r²SCAN's_range": [0.35, 0.67], "r²SCAN's_standard_error": 0.16, "methods'_agreement_beyond_0.05_eV": {"on_each_member's_sign": {"agree": 2, "disagree": 0}, "on_each_pair's_order": {"agree": 1, "disagree": 0}}}, "barrier_eV": {"count": 1, "mean": {"r²SCAN": 0.81, "PBEsol": 0.74, "RPBE": 0.72}, "methods'_agreement_beyond_0.05_eV": {"on_each_member's_sign": {"agree": 1, "disagree": 0}}}, "activation_over_the_host's_own_atom_eV": {"count": 1, "mean": {"r²SCAN": -1.12, "PBEsol": -1.35, "RPBE": -1.08}, "methods'_agreement_beyond_0.05_eV": {"on_each_member's_sign": {"agree": 1, "disagree": 0}}}}}, "hops": [{"hop": 1, "cell": 1, "between_sites_of": "W", "no_barrier": "From both sites the guest relaxed to within 1 Å of one place, so it makes no hop between them.", "no_binding": "The guest's places with and without the vacancy are 1.3 Å apart, so the difference between two sites might count as binding.", "substitution_energy_eV": {"r²SCAN": 0.65, "PBEsol": 0.99, "RPBE": 0.73}, "barrier_of_the_host's_own_atom_eV": {"r²SCAN": 0.62, "PBEsol": 0.72, "RPBE": 0.6}, "vacancy's_formation_energy_with_no_guest_eV": {"r²SCAN": 0.87, "PBEsol": 1.11, "RPBE": 0.58}, "in_r²SCAN": {"with_no_vacancy": {"distance_from_the_site_Å": 0.2, "neighbours": {"N": {"count": 4, "shortest_Å": 2.2, "mean_Å": 2.28}, "Si": {"count": 3, "shortest_Å": 2.73, "mean_Å": 2.83}, "W": {"count": 6, "shortest_Å": 2.86, "mean_Å": 3.13}}, "charge_e": 0.81, "volume_Å³": 6.8, "moment_μB": 0.0}, "at_the_start": {"neighbours": {"N": {"count": 3, "shortest_Å": 2.26, "mean_Å": 2.39}, "Si": {"count": 1, "shortest_Å": 3.18, "mean_Å": 3.18}, "W": {"count": 9, "shortest_Å": 3.02, "mean_Å": 3.36}}, "charge_e": 0.84, "volume_Å³": 8.4, "moment_μB": 0.0}}}, {"hop": 2, "cell": 2, "between_sites_of": "W", "no_barrier": "The guest hardly rests at its start, as its path rises by under 0.05 eV, on the band or in the single points.", "no_binding": "The pair falls from its start with hardly any barrier, so that is no resting place.", "substitution_energy_eV": {"r²SCAN": 3.01, "PBEsol": 3.13, "RPBE": 3.04}, "barrier_of_the_host's_own_atom_eV": {"r²SCAN": 2.16, "PBEsol": 1.92, "RPBE": 2.09}, "vacancy's_formation_energy_with_no_guest_eV": {"r²SCAN": 1.07, "PBEsol": 1.34, "RPBE": 0.92}, "in_r²SCAN": {"with_no_vacancy": {"distance_from_the_site_Å": 0.1, "neighbours": {"N": {"count": 1, "shortest_Å": 2.05, "mean_Å": 2.05}, "Si": {"count": 4, "shortest_Å": 2.6, "mean_Å": 2.75}, "W": {"count": 9, "shortest_Å": 2.76, "mean_Å": 3.1}}, "charge_e": 0.76, "volume_Å³": 6.4, "moment_μB": 0.0, "cell's_moment_μB": 0.3}, "at_the_start": {"neighbours": {"N": {"count": 1, "shortest_Å": 2.14, "mean_Å": 2.14}, "Si": {"count": 5, "shortest_Å": 2.63, "mean_Å": 2.83}, "W": {"count": 7, "shortest_Å": 2.93, "mean_Å": 3.18}}, "charge_e": 0.79, "volume_Å³": 7.3, "moment_μB": 0.0, "atoms_near": "N 2.04 0.54 0.31; Si -0.68 -1.70 -1.88; Si -2.23 0.60 1.46; Si -0.95 -2.64 0.72; W 1.50 2.46 0.54; W -2.72 -1.04 -0.42; Si -0.93 2.51 1.22; Si 2.67 0.18 -1.24; W -2.34 1.86 -0.84; W 1.09 -1.91 2.28; N -1.74 1.02 -2.59; N 2.52 -1.60 -1.36; W -0.15 0.66 3.21; W 1.21 -2.99 -0.78; W 2.61 0.44 2.28"}}}, {"hop": 3, "cell": 2, "between_sites_of": "W", "no_barrier": "From both sites the guest relaxed to within 1 Å of one place, so it makes no hop between them.", "substitution_energy_eV": {"r²SCAN": 0.72, "PBEsol": 1.25, "RPBE": 0.84}, "binding_to_the_vacancy_eV": {"r²SCAN": 0.67, "PBEsol": 0.62, "RPBE": 0.69}, "barrier_of_the_host's_own_atom_eV": {"r²SCAN": 0.49, "PBEsol": 0.6, "RPBE": 0.44}, "in_r²SCAN": {"with_no_vacancy": {"distance_from_the_site_Å": 0.5, "neighbours": {"N": {"count": 4, "shortest_Å": 2.12, "mean_Å": 2.2}, "W": {"count": 9, "shortest_Å": 2.88, "mean_Å": 3.15}}, "charge_e": 0.82, "volume_Å³": 6.7, "moment_μB": 0.0}, "at_the_start": {"neighbours": {"N": {"count": 4, "shortest_Å": 2.16, "mean_Å": 2.35}, "W": {"count": 7, "shortest_Å": 2.99, "mean_Å": 3.19}}, "charge_e": 0.84, "volume_Å³": 7.7, "moment_μB": 0.0, "atoms_near": "N 1.40 -1.65 0.11; N -1.79 1.39 0.28; N -0.45 0.10 -2.40; N -1.48 -2.00 -0.25; W 1.02 1.47 -2.40; W 0.26 -3.01 0.02; W -2.05 0.76 2.11; W -0.55 2.96 0.62; N 2.55 0.36 -1.69; W -1.65 -1.56 -2.35; Si 0.99 2.15 2.35; N 0.19 -2.66 -2.01; W 3.23 -1.06 -0.19; W -2.03 -2.39 1.72"}}}, {"hop": 4, "cell": 3, "between_sites_of": "W", "doubts": ["Some of these results are doubtful; see the notes after them."], "barrier_eV": {"r²SCAN": 0.81, "PBEsol": 0.74, "RPBE": 0.72}, "end_over_start_eV": {"r²SCAN": 0.55, "PBEsol": 0.46, "RPBE": 0.55}, "substitution_energy_eV": {"r²SCAN": 1.18, "PBEsol": 1.59, "RPBE": 1.38}, "binding_to_the_vacancy_eV": {"r²SCAN": 0.35, "PBEsol": 0.27, "RPBE": 0.36}, "activation_over_the_host's_own_atom_eV": {"r²SCAN": -1.12, "PBEsol": -1.35, "RPBE": -1.08}, "barrier_of_the_host's_own_atom_eV": {"r²SCAN": 1.58, "PBEsol": 1.82, "RPBE": 1.44}, "vacancy's_formation_energy_with_no_guest_eV": {"PBEsol": 1.72, "RPBE": 1.43}, "log10_of_the_hop's_rate_per_s": {"100 °C": {"r²SCAN": 1.9, "PBEsol": 2.9, "RPBE": 3.2, "spread": 1.3}, "400 °C": {"r²SCAN": 7.1, "PBEsol": 7.6, "RPBE": 7.8, "spread": 0.7}}, "in_r²SCAN": {"with_no_vacancy": {"distance_from_the_site_Å": 0.3, "neighbours": {"N": {"count": 2, "shortest_Å": 2.15, "mean_Å": 2.24}, "Si": {"count": 3, "shortest_Å": 2.58, "mean_Å": 2.7}, "W": {"count": 9, "shortest_Å": 2.88, "mean_Å": 3.14}}, "charge_e": 0.78, "volume_Å³": 6.6, "moment_μB": 0.0}, "at_the_start": {"neighbours": {"N": {"count": 2, "shortest_Å": 2.29, "mean_Å": 2.42}, "Si": {"count": 3, "shortest_Å": 2.6, "mean_Å": 2.74}, "W": {"count": 7, "shortest_Å": 2.82, "mean_Å": 3.25}}, "charge_e": 0.79, "volume_Å³": 7.6, "moment_μB": 0.0, "atoms_near": "N -0.25 -0.72 -2.16; N 1.27 -2.13 0.60; Si -1.59 0.18 2.04; Si -2.73 0.31 -0.43; W 2.61 -0.54 0.92; Si 1.23 2.13 -1.45; W 1.56 -0.09 -2.43; W 0.45 -1.65 2.71; N -2.32 0.84 -2.12; W -2.63 -1.88 0.83; W -2.26 2.37 0.90; W -0.42 -3.37 0.39"}, "at_the_top": {"neighbours": {"N": {"count": 1, "shortest_Å": 2.68, "mean_Å": 2.68}, "Si": {"count": 1, "shortest_Å": 2.42, "mean_Å": 2.42}, "W": {"count": 8, "shortest_Å": 2.7, "mean_Å": 3.08}}, "charge_e": 0.74, "volume_Å³": 7.6, "moment_μB": 0.0, "atoms_near": "Si -2.13 -1.13 0.29; N 0.57 -1.24 2.31; W 2.31 1.39 -0.01; W 0.00 2.80 -0.38; W 2.17 -1.73 -0.78; W 2.40 -0.78 1.65; W -2.67 1.20 -0.76; W 0.07 -2.85 1.06; N -1.37 2.32 -1.81; Si 0.82 0.94 -3.02; W -1.20 -0.80 3.19; N 0.86 -3.32 -1.02"}, "moving_most_across_the_top": "the guest", "at_the_end": {"neighbours": {"N": {"count": 1, "shortest_Å": 2.28, "mean_Å": 2.28}, "Si": {"count": 2, "shortest_Å": 2.52, "mean_Å": 2.75}, "W": {"count": 9, "shortest_Å": 2.75, "mean_Å": 3.01}}, "charge_e": 0.75, "volume_Å³": 6.9, "moment_μB": 0.0}, "jump_Å": 2.97, "neighbours_left_behind": 8, "other_atoms_that_moved_over_1_Å": [], "band": [[0.0, 0.0], [0.3, 0.03], [0.6, 0.11], [0.9, 0.24], [1.2, 0.39], [1.4, 0.54], [1.9, 0.78], [2.0, 0.81], [2.3, 0.77], [2.7, 0.58], [3.0, 0.52]], "moved_with_spin": false, "rise_in_the_cell's_pressure_from_start_to_top_GPa": 0.23, "estimated_change_at_a_relaxed_volume_eV": {"barrier": -0.01}}, "notes_on_the_results": {"doubts": ["At the start, a host atom lies over 1 Å from its place in the hop of the host's own atom."]}}], "run_times": ["r²SCAN relaxations and elastic bands in our DFT code, for a hop into a vacancy, 4 runs (109 atoms): 31 to 70 s each on one H200.", "searches for lower electronic states, and single points in r²SCAN, PBEsol and RPBE, in our DFT code, 4 runs (109 atoms): 2,200 to 2,543 s each on 16 vCPUs (AMD EPYC).", "a search for paths on the learned potential PET-MAD-S 1.6, 4 runs (109 atoms): 61 to 572 s each on 4 vCPUs (AMD EPYC).", "r²SCAN relaxations and elastic bands in our DFT code, for a hop into a vacancy, 4 runs (109 atoms): 18 to 40 s each on one H100.", "searches for lower electronic states, and single points in r²SCAN, PBEsol and RPBE, in our DFT code, 8 runs (109 to 110 atoms): 30 to 85 s each on one H100.", "r²SCAN relaxations in our DFT code, of a guest on the host's site, 4 runs (110 atoms): 118 to 184 s each on 8 vCPUs (AMD EPYC, AMD EPYC 9755).", "r²SCAN relaxation of an element's crystal in our DFT code, 2 runs (1 atoms): 8 to 9 s each on 8 vCPUs (AMD EPYC).", "PBEsol relaxation of an element's crystal in our DFT code, 2 runs (1 atoms): 6 to 7 s each on 8 vCPUs (AMD EPYC).", "RPBE relaxation of an element's crystal in our DFT code, 2 runs (1 atoms): 7 to 8 s each on 8 vCPUs (AMD EPYC).", "searches for lower electronic states, and single points in r²SCAN, PBEsol and RPBE, in our DFT code, 3 runs (110 atoms): 29 to 40 s each on one H200."]}